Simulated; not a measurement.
{"formula": "Ba2ZnZrS5", "space_group": "Cmc2_1", "property": "band gap under pressure", "method": {"name": "r²SCAN+rVV10, from cells of slightly less and more volume with the shape and atoms relaxed, at 0 K", "program": "dft", "known_error": "In our tests of r²SCAN on nine mostly stiff crystals without moments, the gap's dE/d ln V was on average 1.0 eV from the measured one and its dE/dP 7 meV per GPa, though a soft crystal's error per GPa can be many times that."}, "notes": ["The remaining notes are on the crystal's structure and ground state.", "The gap in r²SCAN+rVV10 is typically 20 to 30% too narrow, by our tests."], "structure": {"cell": {"a": 3.963, "b": 17.829, "c": 12.6}, "sites": [["Ba", "4a", 0, 0.1123, 0], ["Ba", "4a", 0, 0.1271, 0.3777], ["Zn", "4a", 0, 0.4436, 0.2421], ["Zr", "4a", 0, 0.2084, 0.6739], ["S", "4a", 0, 0.0606, 0.6435], ["S", "4a", 0, 0.2885, 0.0398], ["S", "4a", 0, 0.307, 0.3119], ["S", "4a", 0, 0.3465, 0.6854], ["S", "4a", 0, 0.4991, 0.4026]], "relaxed_in": "r²SCAN+rVV10", "starting_structure": "a calculated one from the Alexandria database"}, "values": {"gap_slope_with_pressure_meV_per_GPa": -41.3, "gap_slope_with_log_volume_eV": 2.1, "least_direct_gap_slope_with_log_volume_eV": 1.77, "hydrostatic_bulk_modulus_GPa": 50.9}, "ground_state": {"method": "r²SCAN+rVV10", "program": "dft", "energy_above_hull_meV_per_atom": 24, "band_gap_eV": 1.22, "magnetic_order": "none"}, "notes_on_the_results": {"notes": ["With 2% less and more volume (steps of 0.02 in ln V), and the shape and atoms relaxed, the pressure changes by +1.07 and −0.97 GPa, which is a bulk modulus of 50.9 GPa. Each 1% of volume changes a by 0.22%, b by 0.46% and c by 0.32%.", "The r²SCAN+rVV10 gap changes by −43 meV when squeezed and by +41 meV when stretched, so dE/d ln V is 2.10 eV and dE/dP is −41.3 meV per GPa.", "The least direct gap changes by −36 meV when squeezed and by +35 meV when stretched, so its dE/d ln V is 1.77 eV and its dE/dP is −34.8 meV per GPa."]}, "run_times": {"this_property": ["r²SCAN+rVV10 relaxation in a fixed cell, 6 runs (18 atoms, 120 k-points): from 22 s (3 steps) to 37 s (6 steps) on 16 vCPUs (AMD EPYC), summing to 3.1 min.", "r²SCAN+rVV10 single point with band energies, 3 runs (18 atoms, bands at 54 k-points): from 15 s to 17 s (both of those: 24 k-points) on 16 vCPUs (AMD EPYC), summing to 47 s.", "Together these used 63 vCPU-minutes."]}}